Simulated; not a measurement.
{"material": "amorphous SiO₂/largely crystalline HfO₂ with an oxide layer of 50% Li and 50% Nb", "family": "dipole layers between amorphous silica and largely crystalline hafnia", "design": {"dopant": "Li", "codopant": "Nb", "share": 50}, "added_cations_1e14_per_cm2": {"Li": 3.63, "Nb": 3.63}, "method": "Learned potentials made this structure. NEP89 quenched the two films, and PET-MAD relaxed them, and then, with every mass set to 25 u, melted the middle of the stack at 5000 K, held it at 3200 K for 4.5 ps, cooled it to 1400 K in 9 ps and then to 100 K, and relaxed it. r²SCAN at 500 eV (PAW, Γ point, dipole correction) then relaxed it for up to 12 steps, towards 0.12 eV/Å. Atoms tagged 0 stayed where the potentials put them, and those tagged 2 moved as one body. The undoped stacks' and crystalline oxides' values were calculated beforehand in the DFT code, with the same PAW files. A threshold shift is the vacuum step of a blank, which is the same stack with a layer of HfO₂, less this stack's.", "check_against_measurements": "This method missed its check: for six elements, differences between mean shifts were 0.32 V off, where 0.25 was allowed and predicting no change gives 0.44. That supports a large change's direction, and not its size. The other quantities are unchecked. No measured shift was compared for Li. No measured shift was compared for Nb.", "limits": "There is no silicon channel, gate metal or fixed charge, and the layer was put at the interface by hand. The potentials have no explicit long-range electrostatics. PET-MAD's energies favour large dipoles more than r²SCAN's do, so it probably exaggerates differences between layers. The slab's free faces can set its gap. The melt's height is fixed by an assumed volume for each oxide, which the added thickness mostly repeats.", "note": "This is one small glass. Its step scatters from glass to glass by 0.6 to 1.2 V, depending on the layer, so only the mean of many is a prediction. A state's shares are as the DFT code divides it among the atoms, and another division would give other shares.", "zero_of_the_shifts": "The blank only adds HfO₂ to HfO₂, which should shift nothing, yet its vacuum step lies 0.26 ± 0.05 V from that of the stack with no layer, for an unknown cause. So the zero of these shifts is unsure by about that much, and those from the blank were mostly more negative than the measured ones.", "threshold_shift_of_all_cells_V": {"mean": -0.575, "standard_error": 0.079, "cells": 125, "mean_from_the_stack_with_no_layer": -0.315}, "r2SCAN": {"vacuum_step_hafnia_less_silica_eV": -0.704, "slab_gap_eV": 3.256, "highest_filled_state_shares": {"O": 0.93, "Si": 0.05, "Hf": 0.0, "Nb": 0.0, "Li": 0.02}, "lowest_empty_state_shares": {"O": 0.32, "Si": 0.02, "Hf": 0.07, "Nb": 0.59, "Li": 0.0}, "threshold_shift_V": -0.679, "largest_force_left_eV_per_angstrom": 0.031, "dopants": {"Li": {"effective_coordination_number": 2.96, "oxygen_bond_angstrom": 1.914, "share_of_its_oxygens_on_Si": 0.17, "share_of_its_oxygens_on_Hf": 0.75}, "Nb": {"effective_coordination_number": 4.54, "oxygen_bond_angstrom": 1.916, "share_of_its_oxygens_on_Si": 0.26, "share_of_its_oxygens_on_Hf": 0.68}}, "Si_O_Si_bridges": 43, "oxygens_on_one_Si": 9, "O_O_bonds": 0}, "structure_from_the_learned_potentials": {"cell_angstrom": [10.5, 10.5, 29.0], "elements": "O O O O O O O O Si O Si O O O Si O Si O O Si O Si O O Si Si Si O O O Si O O O Si O Si O O O Si O O O O O O O O Si Si Si Si O Si O O O O Si O O Si O Si O Si O O O Si Si Hf O O Hf Hf O O O O Hf O O O O O Hf O Hf O O O O Hf O O Hf O Hf O Hf O O O O O O Hf O O O O Hf Hf Hf O Hf O O Hf O O O Hf O Hf O O O Hf Hf O O Hf O Hf O O O Hf O Hf O Nb O O Li Nb O O Nb Li O O O Li O O O O Nb Li O", "tags": "00101010110110110010100000011110010101010110100010100010111100111010101121212222121221211112112121121212221122221211212211212212212211211112121111111111111111111111", "positions_angstrom": [[5.346, 7.885, 5.795], [6.791, 5.822, 6.196], [7.579, 0.541, 11.066], [0.037, 2.566, 7.011], [6.662, 6.395, 12.258], [3.437, 4.273, 8.43], [8.524, 4.64, 12.354], [1.665, 0.792, 6.043], [3.625, 8.543, 11.646], [6.65, 10.403, 13.805], [1.586, 2.216, 6.805], [7.188, 4.914, 10.106], [0.043, 0.759, 15.794], [2.336, 8.826, 7.541], [8.34, 0.701, 9.641], [1.37, 1.394, 12.398], [7.77, 0.373, 6.644], [4.191, 5.452, 6.171], [4.366, 9.575, 17.98], [1.474, 7.513, 8.018], [5.796, 3.968, 12.091], [8.383, 5.905, 6.465], [7.542, 0.557, 8.239], [5.347, 9.317, 7.991], [9.937, 8.491, 6.255], [5.214, 8.133, 9.106], [2.143, 9.734, 6.18], [0.075, 6.46, 11.846], [5.081, 8.375, 12.367], [3.947, 8.49, 10.041], [9.283, 1.273, 14.878], [5.153, 6.782, 8.19], [8.458, 3.424, 8.33], [3.062, 0.872, 14.362], [2.932, 2.97, 9.245], [3.079, 9.982, 12.146], [5.375, 6.476, 6.593], [7.784, 8.791, 12.274], [8.534, 5.994, 8.09], [2.509, 7.427, 11.96], [9.028, 3.075, 6.832], [5.149, 1.471, 12.375], [9.827, 4.72, 10.124], [8.937, 9.77, 6.344], [0.49, 9.032, 11.149], [9.098, 7.178, 5.718], [3.725, 9.862, 5.739], [1.899, 6.135, 7.238], [9.836, 0.988, 9.635], [8.52, 4.809, 9.2], [6.518, 7.916, 11.758], [2.922, 4.879, 6.999], [5.168, 9.394, 6.363], [10.449, 7.977, 7.709], [7.808, 10.384, 12.612], [0.84, 8.941, 5.476], [6.482, 8.04, 10.127], [0.548, 3.923, 12.436], [9.067, 0.609, 13.362], [1.718, 2.939, 11.944], [6.382, 10.398, 5.93], [2.355, 1.893, 8.191], [1.057, 7.58, 11.123], [4.274, 2.606, 10.142], [4.641, 2.843, 11.716], [8.192, 1.866, 6.135], [2.085, 0.151, 13.243], [2.261, 3.598, 6.207], [1.487, 7.114, 9.584], [8.988, 4.465, 5.98], [10.018, 4.961, 11.727], [7.054, 4.936, 11.716], [3.866, 2.518, 23.099], [9.442, 2.472, 17.787], [2.578, 4.271, 23.469], [0.451, 9.192, 15.87], [1.201, 4.27, 21.999], [0.079, 9.52, 21.703], [7.859, 6.013, 21.508], [7.853, 9.515, 21.508], [1.159, 9.651, 14.058], [3.863, 9.518, 23.1], [4.212, 2.443, 17.611], [5.332, 6.019, 21.701], [5.017, 7.768, 23.52], [4.056, 7.79, 19.748], [2.605, 9.518, 21.516], [5.228, 4.279, 17.363], [9.124, 7.416, 19.348], [0.25, 4.16, 18.129], [3.233, 3.332, 12.439], [7.823, 7.767, 23.461], [6.598, 0.971, 19.776], [3.955, 4.941, 15.881], [1.2, 7.771, 22.001], [6.699, 7.836, 19.783], [2.572, 0.768, 23.471], [2.794, 9.552, 19.339], [9.793, 9.403, 17.848], [3.869, 6.018, 23.097], [9.16, 0.702, 19.581], [6.452, 4.269, 21.994], [9.046, 4.872, 17.034], [10.264, 7.771, 23.524], [5.019, 4.268, 23.522], [2.575, 7.771, 23.472], [1.675, 9.824, 17.495], [1.489, 4.25, 19.864], [9.112, 9.518, 23.092], [2.609, 6.022, 21.516], [0.081, 2.52, 21.703], [5.328, 9.52, 21.704], [3.595, 6.802, 17.557], [9.114, 2.519, 23.093], [5.377, 0.821, 18.145], [0.17, 0.748, 18.185], [5.015, 0.769, 23.524], [2.935, 2.666, 19.37], [7.822, 0.771, 23.457], [10.262, 0.769, 23.521], [5.396, 7.834, 18.144], [3.91, 4.497, 19.01], [7.825, 4.271, 23.47], [1.517, 7.896, 19.871], [6.445, 0.77, 21.992], [7.855, 2.527, 21.509], [8.337, 9.278, 19.358], [0.084, 6.021, 21.708], [10.266, 4.267, 23.523], [1.377, 0.633, 19.837], [1.198, 0.77, 21.999], [9.113, 6.017, 23.095], [1.401, 7.364, 15.567], [6.301, 5.933, 18.013], [6.448, 7.77, 21.991], [3.902, 0.872, 19.594], [2.763, 6.235, 19.453], [6.814, 2.756, 17.706], [9.302, 2.913, 14.804], [2.607, 2.516, 21.517], [7.857, 5.862, 19.413], [5.329, 2.52, 21.703], [8.03, 2.526, 19.445], [6.716, 4.157, 19.934], [2.304, 5.933, 16.323], [7.001, 9.635, 17.82], [1.499, 2.461, 17.965], [5.24, 4.593, 14.43], [7.13, 9.557, 15.799], [8.873, 8.992, 15.418], [5.052, 2.76, 14.779], [8.159, 3.431, 16.271], [0.578, 0.224, 10.708], [1.23, 6.05, 18.026], [6.099, 8.086, 16.024], [7.96, 1.121, 15.815], [0.221, 7.688, 18.579], [9.243, 4.331, 19.546], [5.494, 0.349, 16.018], [1.74, 3.093, 10.33], [6.697, 4.397, 15.734], [4.958, 1.099, 14.306], [2.453, 2.713, 16.222], [1.302, 4.368, 16.211]]}, "structure_after_r2SCAN": {"cell_angstrom": [10.5, 10.5, 29.0], "elements": "O O O O O O O O Si O Si O O O Si O Si O O Si O Si O O Si Si Si O O O Si O O O Si O Si O O O Si O O O O O O O O Si Si Si Si O Si O O O O Si O O Si O Si O Si O O O Si Si Hf O O Hf Hf O O O O Hf O O O O O Hf O Hf O O O O Hf O O Hf O Hf O Hf O O O O O O Hf O O O O Hf Hf Hf O Hf O O Hf O O O Hf O Hf O O O Hf Hf O O Hf O Hf O O O Hf O Hf O Nb O O Li Nb O O Nb Li O O O Li O O O O Nb Li O", "tags": "00101010110110110010100000011110010101010110100010100010111100111010101121212222121221211112112121121212221122221211212211212212212211211112121111111111111111111111", "positions_angstrom": [[5.346, 7.885, 5.795], [6.791, 5.822, 6.196], [7.554, 0.562, 10.998], [0.037, 2.566, 7.011], [6.627, 6.435, 12.239], [3.437, 4.273, 8.43], [8.516, 4.712, 12.342], [1.665, 0.792, 6.043], [3.606, 8.604, 11.604], [6.618, 10.493, 13.695], [1.586, 2.216, 6.805], [7.186, 4.926, 10.094], [0.025, 0.896, 15.61], [2.336, 8.826, 7.541], [8.355, 0.731, 9.613], [1.358, 1.483, 12.283], [7.77, 0.373, 6.644], [4.191, 5.452, 6.171], [4.311, 9.76, 17.78], [1.474, 7.513, 8.018], [5.778, 4.025, 12.057], [8.383, 5.905, 6.465], [7.542, 0.557, 8.239], [5.347, 9.317, 7.991], [9.937, 8.491, 6.255], [5.214, 8.133, 9.106], [2.143, 9.734, 6.18], [0.038, 6.545, 11.822], [5.054, 8.425, 12.337], [3.933, 8.49, 10.01], [9.258, 1.396, 14.708], [5.153, 6.782, 8.19], [8.458, 3.424, 8.33], [3.011, 0.958, 14.262], [2.932, 2.97, 9.245], [3.076, 10.065, 12.051], [5.375, 6.476, 6.593], [7.77, 8.825, 12.245], [8.534, 5.994, 8.09], [2.477, 7.507, 11.935], [9.028, 3.075, 6.832], [5.16, 1.516, 12.277], [9.824, 4.748, 10.126], [8.937, 9.77, 6.344], [0.474, 9.091, 11.03], [9.098, 7.178, 5.718], [3.725, 9.862, 5.739], [1.899, 6.135, 7.238], [9.841, 1.053, 9.591], [8.52, 4.809, 9.2], [6.496, 7.957, 11.747], [2.922, 4.879, 6.999], [5.168, 9.394, 6.363], [10.449, 7.977, 7.709], [7.787, 10.427, 12.535], [0.84, 8.941, 5.476], [6.479, 8.052, 10.118], [0.573, 4.03, 12.416], [9.05, 0.685, 13.221], [1.711, 3.032, 11.89], [6.382, 10.398, 5.93], [2.355, 1.893, 8.191], [1.035, 7.639, 11.084], [4.271, 2.608, 10.112], [4.636, 2.896, 11.672], [8.192, 1.866, 6.135], [2.063, 0.244, 13.13], [2.261, 3.598, 6.207], [1.488, 7.105, 9.576], [8.988, 4.465, 5.98], [10.007, 5.038, 11.721], [7.046, 4.984, 11.7], [3.801, 2.723, 22.853], [9.398, 2.663, 17.539], [2.512, 4.476, 23.223], [0.399, 9.312, 15.688], [1.135, 4.475, 21.753], [0.013, 9.725, 21.457], [7.793, 6.218, 21.263], [7.787, 9.72, 21.262], [1.082, 9.757, 13.87], [3.797, 9.723, 22.854], [4.175, 2.629, 17.402], [5.266, 6.224, 21.455], [4.951, 7.973, 23.274], [3.993, 7.963, 19.52], [2.539, 9.723, 21.271], [5.208, 4.457, 17.152], [9.066, 7.606, 19.125], [0.216, 4.344, 17.854], [3.23, 3.406, 12.378], [7.757, 7.972, 23.215], [6.554, 1.178, 19.548], [3.934, 5.115, 15.664], [1.134, 7.976, 21.755], [6.64, 8.03, 19.557], [2.506, 0.973, 23.225], [2.729, 9.738, 19.11], [9.737, 9.579, 17.636], [3.803, 6.223, 22.851], [9.11, 0.905, 19.338], [6.386, 4.475, 21.748], [9.04, 5.055, 16.711], [10.198, 7.976, 23.278], [4.953, 4.474, 23.276], [2.509, 7.976, 23.226], [1.622, 9.969, 17.286], [1.421, 4.441, 19.609], [9.046, 9.723, 22.846], [2.543, 6.227, 21.27], [0.015, 2.726, 21.457], [5.262, 9.725, 21.458], [3.537, 6.996, 17.322], [9.048, 2.724, 22.847], [5.314, 1.004, 17.955], [0.115, 0.933, 17.948], [4.949, 0.974, 23.278], [2.87, 2.85, 19.132], [7.756, 0.976, 23.211], [10.196, 0.974, 23.275], [5.331, 8.019, 17.927], [3.842, 4.692, 18.76], [7.759, 4.477, 23.224], [1.452, 8.088, 19.628], [6.379, 0.975, 21.746], [7.79, 2.732, 21.263], [8.292, 9.471, 19.149], [0.018, 6.226, 21.462], [10.2, 4.473, 23.277], [1.327, 0.844, 19.594], [1.132, 0.975, 21.753], [9.047, 6.222, 22.849], [1.37, 7.527, 15.323], [6.251, 6.13, 17.766], [6.382, 7.975, 21.745], [3.845, 1.066, 19.383], [2.694, 6.421, 19.21], [6.786, 2.963, 17.466], [9.268, 3.025, 14.569], [2.541, 2.721, 21.271], [7.788, 6.068, 19.182], [5.263, 2.725, 21.458], [7.988, 2.73, 19.201], [6.648, 4.357, 19.68], [2.276, 6.109, 16.084], [6.949, 9.805, 17.634], [1.46, 2.636, 17.711], [5.169, 4.712, 14.234], [7.121, 9.686, 15.64], [8.842, 9.09, 15.235], [4.971, 2.874, 14.631], [8.128, 3.61, 16.02], [0.601, 0.291, 10.631], [1.169, 6.238, 17.768], [6.035, 8.251, 15.824], [7.943, 1.239, 15.647], [0.158, 7.871, 18.36], [9.172, 4.548, 19.251], [5.479, 0.497, 15.874], [1.722, 3.179, 10.282], [6.656, 4.553, 15.469], [4.91, 1.202, 14.199], [2.465, 2.891, 16.009], [1.293, 4.532, 15.964]]}, "run_times": ["melt and quench of 2 cells with the learned potential PET-MAD, 64 runs (164 atoms): 2,127 to 5,883 s each on 4 vCPUs (AMD EPYC, Intel Xeon).", "r²SCAN relaxation, 125 runs (164 atoms): 100 to 627 s each on 16 vCPUs (AMD EPYC, Intel Xeon).", "HSE06 single point, 4 runs (164 atoms): 667 to 823 s each on 16 vCPUs (AMD EPYC, Intel Xeon)."]}